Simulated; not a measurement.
{"title": "Selective deposition: binding and first reactions of PhNMe₂ [N,N-dimethylaniline] on bare Ru(0001)", "notation": "A star marks what is bound to the surface.", "series": [{"series": "Selective deposition: PhNMe₂ [N,N-dimethylaniline] on each surface", "what_changes": "the surface"}, {"series": "Selective deposition: each inhibitor on bare Ru(0001)", "what_changes": "the inhibitor"}], "method": {"slab": "The slab was cut from the bulk crystal, with 4 atomic layers. The lowest 2 are held at the bulk's places. For this record DFT relaxed all but the 32 held atoms of the slab's 64 (Ru₆₄), in a periodic cell of 10.79 by 10.79 Å at 120° (1.01 nm²) that is 27.5 Å high.", "dft": "Plane-wave PAW DFT, with a cutoff of 510 eV (around which the plane waves fade out), a 3×3 mesh of k-points shifted from Γ by 0.5 and 0.5 of a step, Gaussian smearing of 0.2 eV and a dipole correction. Each gas is one molecule in a box, at the same cutoff. Structures were converged on r²SCAN+rVV10's own forces, to 0.03 eV/Å unless a doubt says otherwise, by our optimiser, in which a learned potential only chooses the next point. Each energy is then a single point with a search for lower electronic states, magnetic ones included. The values in optB88-vdW, rev-vdW-DF2 and RPBE are such single points on r²SCAN+rVV10's structures, and not those methods' own minima or saddles. RPBE has no dispersion term, so can put a state that dispersion binds, as it does a large adsorbed molecule, far too high.", "search_for_poses": "Poses of the whole molecule were proposed by the learned potential PET-MAD-S 1.6.0 and another learned potential, from 240 starts and by brief heating. DFT relaxed 6 of the lowest. The bound state is the lowest that stayed whole, of those and of the reactions' own starts, and a lower one may exist.", "search_for_reactions": "The sorts of reaction were chosen by rule, from the molecule's groups and the face's sites. Each was searched with the potential PET-MAD (PET-MAD-S 1.6, learned from r²SCAN without spin), with D3(BJ) added, from many docked starts at a few sites of each kind and from the lowest poses, by climbing from half-made bonds and by driving them. DFT followed the likeliest paths of the likeliest sorts, going by their tops and by how firmly their products are held. A product is its own path's, and a lower one may lie at another site. A saddle has a negative curvature in DFT, and was followed down on both sides. No barrier was searched for between the gas, the bound state and a path's own start. A lower path, or another reaction altogether, may exist.", "warnings": "The optimiser's points go through the program's interface for dynamics, which can warn of a trajectory's energy whenever the search jumps to an unrelated structure. A real change of electronic state at a given structure shows against its single point, and is then listed as a doubt.", "states": "All of these are r²SCAN+rVV10's, unless a key names another method. An atom's number is its place in the cell, and a bonded neighbour is any atom within about 1.3 times the sum of the covalent radii, which at a saddle can be a mere contact. Energies count from the surface before the step, with any arriving gas far away. An imaginary wavenumber is from DFT's curvature along a direction that the optimiser's model gave, so its size is a lower limit. Where a molecule has no bound empty level, its LUMO is a state of its box. A d band's centre is taken from 10 eV below the Fermi level to 5 eV above. The dipole is the whole cell's, and is positive where its positive end is on top. Lists of vibrations hold the other atoms still, and so can give a smaller imaginary one. Positions are those of the molecule and the atoms that hold it, with the vacuum along +z."}, "known_errors": ["This method's transition states missed our check against measurements: r²SCAN+rVV10 put 18 of 19, mostly of small molecules on silicon and metals, lower against the gas than experiments do, and was off by 0.38 eV on average (76% of their mean size, or 3.7 decades in a rate at 250 °C), and rev-vdW-DF2 by 0.30 eV (59%). A second check judged r²SCAN+rVV10's mean errors by pass marks that we fixed beforehand. Its measurements are mostly of small molecules, and its desorptions mostly of weakly bound ones, near 200 K. The 55 free-energy barriers to desorption from metals were 22% off, mostly too high, which passes, but is no better than guessing one value for all (rev-vdW-DF2 was 30% off, mostly too low, and misses). Without Au and Ag r²SCAN+rVV10's error is 32%, which would miss. The 31 on bare oxides and graphite were 18% off, which passes (rev-vdW-DF2 was 29% off, and misses). The 20 prefactors of desorption were 1.5 decades off, mostly too high, which only just passes, but is no better than guessing one value for all. The 16 free-energy barriers to a first reaction on metals were 26% off, mostly too low, which misses (rev-vdW-DF2 was 26% off, mostly too low, and misses). The 14 free-energy barriers to a layer's decomposition on metals were 51% off, mostly too high, which misses, and is no better than guessing one value for all (rev-vdW-DF2 was 50% off, and misses). The worst was four times too high, in a perfect layer that left its fragments no free site, and 3 more layers gave no value. The 10 chances that a precursor reacts at a collision were 4.2 decades off, too high in 8, which misses, and is no better than guessing one value for all (rev-vdW-DF2 was 4.0 decades off, too high in 8, and misses). About half of those references are our estimates from the dose that saturates a face, whereas the calculation is for its best site. The 12 chances that H₂ or CH₄ reacts at a collision with a metal were 1.6 decades off, too high in 12, which passes (rev-vdW-DF2 was 1.0 decades off, too high in 10, and passes). The 43 full layers' densities were 27% off, which misses. On metals the outcome was right for 42 of 43 molecules that react on heating, and 18 of 27 that leave whole, which misses. Another 5 of its slowest cases hadn't ended. No rate was checked for a precursor of Mo, Ru or Hf, on a native oxide, or for any precursor on a layer.", "In r²SCAN+rVV10, 39 bound states moved by 0.02 eV on average (1% of the binding), and by 0.2 eV at most. The tops of 34 fastest reactions moved by 0.11 eV (11% of the barrier): four were lower by 0.1 to 0.5 eV, and three were higher, the worst by 0.8 and 1.2 eV. Once a slower reaction's top fell by 0.5 eV, which made it the fastest. Both searches share their potentials and their rules for sites, so they can miss the same path.", "Outside the rates, energies are electronic ones, extrapolated to no smearing, with no zero-point, thermal or entropy terms and no spin–orbit coupling. They hold for this slab and coverage, and the slab's size wasn't varied for this case.", "The face is one ideal slab, without steps, defects or impurities other than any that its description names, and it carries one such molecule in each cell.", "These are calculated steps on ideal slabs, and no forecast of whether or where a film grows, even where the methods agree. A rule that we built on such steps called 22 of 50 published cases of selective deposition rightly (44%), where always saying “no selectivity” gets 25."], "binding": {"value": {"quantity": "adsorption energy, which is negative where it binds. With its sign turned it's the barrier to desorption, if none lies in the way of adsorption", "eV": {"r²SCAN+rVV10": -3.63, "optB88-vdW": -2.86, "rev-vdW-DF2": -3.11, "RPBE": -0.53}, "agreement": "The slab's 3 methods with dispersion agree on the sign, and span 0.77 eV, or 21% of r²SCAN+rVV10's value. RPBE, without dispersion, has the same sign as r²SCAN+rVV10."}, "relaxed_poses_above_the_lowest_in_r²SCAN+rVV10_eV": "0.00, 0.00, 0.22, 0.23, 0.46, 0.57. These are the relaxations' own energies, before any search for a lower magnetic state.", "held_by": "3 bonds between its C and the face's Ru and 1 bond between its N and the face's Ru", "shortest_distances_Å": {"its C to the face's Ru": 2.15, "its N to the face's Ru": 2.27}, "its_most_stretched_bond": "C–C, by 4%", "states": {"the surface alone": {"bonded_neighbours_Å": {"Ru53": "9 Ru at 2.57 to 2.70", "Ru56": "9 Ru at 2.57 to 2.70"}, "bader_charges_e": {"Ru53": -0.06, "Ru56": -0.06}, "work_function_eV": 5.15, "d_band_centres_from_the_fermi_level_eV": {"Ru53": -1.65, "Ru56": -1.65}, "dipole_e_Å": 0.02}, "the free molecule": {"bonded_neighbours_Å": {"N66": "C68 1.38, C67 1.45, C65 1.45", "C69": "H80 1.08, C70 1.39, C68 1.41", "C71": "H82 1.08, C70 1.39, C72 1.39"}, "bader_charges_e": {"N66": -1.19, "C69": -0.03, "C71": -0.02}, "homo_lumo_gap_eV": {"r²SCAN+rVV10": 4.02}}, "the bound molecule": {"bonded_neighbours_Å": {"Ru53": "C71 2.15, 9 Ru at 2.60 to 2.76", "Ru56": "C69 2.15, 9 Ru at 2.59 to 2.78", "N66": "C68 1.44, C67 1.48, C65 1.48, Ru51 2.27", "C69": "H80 1.08, C68 1.44, C70 1.44, Ru56 2.15", "C71": "H82 1.08, C72 1.43, C70 1.43, Ru53 2.15"}, "bader_charges_e": {"Ru53": 0.11, "Ru56": 0.1, "N66": -1.07, "C69": -0.11, "C71": -0.1, "sum over the atoms from the gas": -0.35}, "work_function_eV": 3.4, "dipole_e_Å": 0.98}}, "vibrations": {"method": "r²SCAN+rVV10, harmonic, with imaginary wavenumbers written as negative", "moving_atoms": "C8H11N", "zero_point_energy_less_the_reactants_eV": -0.05, "wavenumbers_per_cm": [3183, 3183, 3149, 3109, 3104, 3047, 3045, 3045, 3044, 2968, 2965, 1486, 1478, 1462, 1455, 1452, 1440, 1433, 1412, 1411, 1375, 1356, 1292, 1272, 1173, 1173, 1140, 1127, 1104, 1102, 1025, 1002, 984, 946, 899, 863, 861, 770, 752, 736, 697, 650, 569, 551, 519, 484, 460, 455, 430, 360, 350, 272, 256, 255, 248, 205, 177, 88, 80, 66]}, "positions_Å": "Ru51 -1.35 5.41 12.36; Ru52 -2.74 7.77 12.33; Ru53 -1.35 10.16 12.34; Ru56 0.04 7.77 12.33; C65 -2.55 5.14 15.27; N66 -1.36 5.70 14.61; C67 -0.16 5.14 15.27; C68 -1.35 7.13 14.47; C69 -0.10 7.85 14.48; C70 -0.12 9.29 14.40; C71 -1.35 10.02 14.49; C72 -2.57 9.29 14.40; C73 -2.60 7.85 14.48; H74 -2.60 5.48 16.31; H75 -2.47 4.05 15.22; H76 -3.46 5.42 14.74; H77 0.75 5.41 14.74; H78 -0.25 4.05 15.23; H79 -0.11 5.47 16.31; H80 0.78 7.39 14.90; H81 0.80 9.80 14.67; H82 -1.35 11.03 14.88; H83 -3.50 9.81 14.67; H84 -3.48 7.40 14.90"}, "reactions": [{"sort": "scission of one of its C–H bonds", "equation": "PhNMe₂ → C₈H₁₀N* + H*, by C–H scission", "reacting_bonds": {"where_the_path's_search_began": "at a C bonded to three H and one N, with the molecule's H brought to a Ru atom bonded to nine Ru, and its C to a Ru atom bonded to nine Ru", "bonds_to_break": ["C67–H79"], "pairs_that_the_search_drew_together": ["H79–Ru52", "C67–Ru56"]}, "outcome": "One saddle was found on the path.", "values": [{"quantity": "barrier, from the bound molecule to the highest saddle", "eV": {"r²SCAN+rVV10": 0.75, "optB88-vdW": 0.82, "rev-vdW-DF2": 0.73, "RPBE": 0.84}, "agreement": "The slab's 3 methods with dispersion span 0.09 eV, or 12% of r²SCAN+rVV10's value."}, {"quantity": "energy of the highest saddle, from the reactants apart", "eV": {"r²SCAN+rVV10": -2.87, "optB88-vdW": -2.04, "rev-vdW-DF2": -2.39, "RPBE": 0.3}, "agreement": "The slab's 3 methods with dispersion agree on the sign, and span 0.83 eV, or 29% of r²SCAN+rVV10's value. RPBE, without dispersion, has the opposite sign to r²SCAN+rVV10."}, {"quantity": "reaction energy with all the products on the surface, from the reactants apart", "eV": {"r²SCAN+rVV10": -3.85, "optB88-vdW": -2.95, "rev-vdW-DF2": -3.3, "RPBE": -0.56}, "agreement": "The slab's 3 methods with dispersion agree on the sign, and span 0.90 eV, or 23% of r²SCAN+rVV10's value. RPBE, without dispersion, has the same sign as r²SCAN+rVV10."}], "states": [{"state": "the path's start", "is": "a minimum", "energy_eV": -3.63, "lengths_Å": {"C67–H79": 1.09, "H79–Ru52": 2.53, "C67–Ru56": 3.16}, "bonded_neighbours_Å": {"Ru52": "9 Ru at 2.55 to 2.74", "Ru56": "N66 2.27, 9 Ru at 2.59 to 2.74", "C67": "H78 1.09, H79 1.09, H77 1.10, N66 1.48", "H79": "C67 1.09"}, "bader_charges_e": {"Ru52": -0.06, "Ru56": 0.1, "C67": 0.34, "H79": 0.02, "sum over the atoms from the gas": -0.35}, "work_function_eV": 3.4, "dipole_e_Å": 0.98, "other_bonds_since_the_reactants": "Ru53–C73, Ru56–N66, Ru57–C69, Ru58–C71 and Ru58–C72 formed"}, {"state": "the saddle", "is": "a saddle", "energy_eV": -2.87, "lengths_Å": {"C67–H79": 1.44, "H79–Ru52": 1.65, "C67–Ru56": 2.95}, "imaginary_wavenumber_per_cm": 930, "bonded_neighbours_Å": {"Ru52": "H79 1.65, C67 2.28, 9 Ru at 2.64 to 2.76", "Ru56": "N66 2.20, 9 Ru at 2.58 to 2.76", "C67": "H78 1.09, H77 1.10, N66 1.49, Ru52 2.28", "H79": "Ru52 1.65"}, "bader_charges_e": {"Ru52": 0.03, "Ru56": 0.12, "C67": 0.16, "H79": 0.01, "sum over the atoms from the gas": -0.49}, "work_function_eV": 3.43, "dipole_e_Å": 0.96, "other_bonds_since_the_reactants": "Ru53–C68, Ru53–C73, Ru56–N66, Ru57–C69, Ru57–C70, Ru58–C71 and Ru58–C72 formed"}, {"state": "the path's end", "is": "a minimum", "energy_eV": -3.85, "lengths_Å": {"C67–H79": 2.74, "H79–Ru52": 1.87, "C67–Ru56": 2.75}, "bonded_neighbours_Å": {"Ru52": "H79 1.87, C67 2.16, 9 Ru at 2.63 to 2.81", "Ru56": "N66 2.18, 9 Ru at 2.57 to 2.75", "C67": "H77 1.10, H78 1.10, N66 1.49, Ru52 2.16", "H79": "Ru64 1.87, Ru52 1.87, Ru49 1.90"}, "bader_charges_e": {"Ru52": 0.17, "Ru56": 0.14, "C67": 0.12, "H79": -0.28, "sum over the atoms from the gas": -0.87}, "work_function_eV": 3.58, "dipole_e_Å": 0.87, "other_bonds_since_the_reactants": "Ru49–H79, Ru52–C67, Ru53–C68, Ru53–C73, Ru56–N66, Ru57–C69, Ru57–C70, Ru58–C71 and 2 more formed"}], "vibrations_at_its_top": {"method": "r²SCAN+rVV10, harmonic, with imaginary wavenumbers written as negative", "moving_atoms": "C8H11NRu", "zero_point_energy_less_the_reactants_eV": -0.2, "wavenumbers_per_cm": [3177, 3167, 3152, 3128, 3099, 3097, 3078, 3076, 2988, 2951, 1983, 1487, 1473, 1454, 1448, 1446, 1424, 1413, 1377, 1364, 1292, 1274, 1242, 1178, 1147, 1136, 1130, 1117, 1038, 999, 979, 941, 893, 862, 851, 798, 776, 755, 734, 693, 655, 639, 571, 546, 496, 483, 467, 439, 389, 348, 308, 291, 275, 269, 222, 203, 184, 171, 157, 100, 98, 77, -933]}, "positions_Å": {"the saddle": "Ru52 -2.68 7.75 12.41; Ru53 -1.38 10.14 12.30; Ru56 -0.02 7.76 12.33; Ru57 1.38 10.11 12.37; Ru58 -0.02 12.49 12.36; C65 0.29 7.26 15.43; N66 -0.51 8.03 14.46; C67 -1.95 7.64 14.56; C68 -0.27 9.44 14.41; C69 1.10 9.92 14.50; C70 1.34 11.33 14.46; C71 0.25 12.28 14.50; C72 -1.08 11.79 14.42; C73 -1.36 10.36 14.44; H74 0.04 7.57 16.46; H75 1.35 7.41 15.24; H76 0.07 6.21 15.28; H77 -2.36 8.09 15.48; H78 -1.99 6.56 14.69; H79 -3.14 8.17 13.94; H80 1.87 9.27 14.90; H81 2.32 11.67 14.77; H82 0.44 13.27 14.91; H83 -1.89 12.45 14.71; H84 -2.32 10.06 14.83", "the path's end": "Ru49 -4.08 10.15 12.31; Ru52 -2.65 7.73 12.42; Ru53 -1.38 10.13 12.30; Ru56 0.01 7.76 12.30; Ru57 1.39 10.11 12.37; Ru58 -0.01 12.48 12.35; Ru64 -5.42 7.76 12.32; C65 0.47 7.21 15.38; N66 -0.38 7.95 14.44; C67 -1.78 7.45 14.38; C68 -0.20 9.37 14.41; C69 1.14 9.92 14.50; C70 1.31 11.34 14.47; C71 0.18 12.24 14.50; C72 -1.13 11.67 14.42; C73 -1.34 10.24 14.44; H74 0.20 7.47 16.41; H75 1.52 7.42 15.20; H76 0.31 6.15 15.20; H77 -2.41 7.94 15.13; H78 -1.72 6.39 14.65; H79 -4.06 8.54 13.33; H80 1.94 9.32 14.90; H81 2.28 11.73 14.77; H82 0.31 13.23 14.91; H83 -1.98 12.30 14.69; H84 -2.29 9.88 14.81"}}], "rates": {"about": "Rates are by transition-state theory, from each named method's energies on r²SCAN+rVV10's structures, with a value for each temperature. The spread is the range of the methods' logarithms. rev-vdW-DF2 and optB88-vdW are close kin, so their agreement shows little. Gases are ideal, with their translation, rigid rotation, symmetry number and spin. Calculated vibrations are r²SCAN+rVV10's harmonic ones, of the whole molecule and of the surface's light atoms that it engages. A small imaginary one counts as real, and any under 50 cm⁻¹ is raised to that. Every site is taken to cover 0.2 nm², to match the calculated one, to ignore its neighbours and to trap each molecule that strikes it while it's empty. Desorption follows from that by detailed balance. “At once” marks a constant over kT/h, about 10¹³ s⁻¹, where this theory fails and no spread is given. A reaction's rate is how fast an unreacted site is converted for good, if that were its only reaction. A product can fall back until its by-product leaves, or until a further step uses it up, which is assumed to take a second. Only the time that a site spends unreacted is counted, so a rate can exceed that step's. An H atom that splits off an arriving molecule on a metal is assumed not to return. The rate includes the wait for a molecule, so it can't exceed the collisions, and methods that all reach that limit may still differ on the barrier. Tunnelling, other conformers and a weakly bound molecule's free gliding are left out, so the spread isn't the whole error. These are single steps on an ideal face, and not rates of growth.", "celsius": [150, 250, 350, 450], "gas_pressure_Pa": 10, "log10_collisions_with_a_site_per_second": [4.4, 4.3, 4.3, 4.3], "the_whole_molecule": {"vibrations": "calculated", "entropy_of_adsorption_J_per_mol_K_at_250_C_and_1_bar": -228, "desorption": {"log10_prefactor_per_second_at_250_C": 20.0, "arrhenius_activation_energy_eV_at_250_C": {"r²SCAN+rVV10": 3.62, "rev-vdW-DF2": 3.11, "optB88-vdW": 2.86}, "log10_rate_constant_per_second": {"r²SCAN+rVV10": [-23.2, -14.9, -9.3, -5.3], "rev-vdW-DF2": [-17.1, -9.9, -5.2, -1.7], "optB88-vdW": [-14.1, -7.5, -3.1, 0.0], "spread": [9.1, 7.4, 6.2, 5.3]}}, "log10_share_of_sites_taken_if_it_did_not_react": {"r²SCAN+rVV10": [0.0, 0.0, 0.0, 0.0], "rev-vdW-DF2": [0.0, 0.0, 0.0, 0.0], "optB88-vdW": [0.0, 0.0, 0.0, 0.0], "spread": [0.0, 0.0, 0.0, 0.0]}}, "reactions": [{"equation": "PhNMe₂ → C₈H₁₀N* + H*, by C–H scission", "note": "By r²SCAN+rVV10 at 250 °C its H could return within a second, so its rate holds only if that H is carried off.", "vibrations": "calculated", "over_its_transition_state_from_the_bound_molecule": {"log10_prefactor_per_second_at_250_C": 12.9, "arrhenius_activation_energy_eV_at_250_C": {"r²SCAN+rVV10": 0.63, "rev-vdW-DF2": 0.61, "optB88-vdW": 0.7}, "log10_rate_constant_per_second": {"r²SCAN+rVV10": [5.3, 6.8, 7.8, 8.5], "rev-vdW-DF2": [5.7, 7.0, 8.0, 8.7], "optB88-vdW": [4.6, 6.2, 7.3, 8.1], "spread": [1.1, 0.8, 0.7, 0.6]}}, "log10_reverse_rate_constant_per_second": {"r²SCAN+rVV10": [1.3, 3.6, 5.2, 6.3], "rev-vdW-DF2": [2.0, 4.2, 5.6, 6.7], "optB88-vdW": [2.1, 4.3, 5.7, 6.8], "spread": [0.8, 0.7, 0.5, 0.5]}, "log10_chance_that_a_colliding_molecule_reacts_before_it_leaves": {"r²SCAN+rVV10": [0.0, 0.0, 0.0, 0.0], "rev-vdW-DF2": [0.0, 0.0, 0.0, 0.0], "optB88-vdW": [0.0, 0.0, 0.0, 0.0], "spread": [0.0, 0.0, 0.0, 0.0]}, "log10_rate_per_site_per_second": {"r²SCAN+rVV10": [4.3, 4.3, 4.3, 4.3], "rev-vdW-DF2": [4.3, 4.3, 4.3, 4.3], "optB88-vdW": [4.2, 4.3, 4.3, 4.3], "spread": [0.1, 0.0, 0.0, 0.0]}}]}, "run_times": ["placing of the adsorbate's starts, by geometry alone: 4 s on 4 vCPUs (Intel Xeon).", "relaxations with a learned potential, and not DFT, 2 runs (84 atoms): 2 to 22 s each on one shared H100.", "anneals by molecular dynamics, and relaxations with a learned potential, and not DFT, 2 runs (84 atoms): 27 to 28 s each on one shared H100.", "search for poses with the learned potential PET-MAD-S 1.6.0 and D3 (84 atoms): 1,029 s on 16 vCPUs (AMD EPYC).", "r²SCAN+rVV10 relaxation, with the learned potential PET-MAD choosing the steps, 8 runs (64 to 84 atoms): 88 to 1,156 s each on 16 vCPUs (AMD EPYC, Intel Xeon).", "r²SCAN+rVV10 single point, with a search for lower electronic states, 6 runs (64 to 84 atoms): 667 to 1,178 s each on 16 vCPUs (AMD EPYC, Intel Xeon).", "r²SCAN+rVV10 relaxation of a molecule in the DFT code, with the learned potential PET-MAD choosing the steps (20 atoms): 29 s on 8 vCPUs (AMD EPYC).", "r²SCAN+rVV10 single point of a molecule in the DFT code, with a search for lower electronic states (20 atoms): 43 s on 8 vCPUs (AMD EPYC).", "search for the step's paths with the learned potential PET-MAD and D3(BJ) (84 atoms): 758 s on 32 vCPUs (AMD EPYC).", "r²SCAN+rVV10 search for saddles and their ends in the DFT code, with the learned potential PET-MAD choosing the steps (84 atoms): 2,745 s on 32 vCPUs (AMD EPYC).", "rev-vdW-DF2 single point of a molecule in the DFT code, with a search for lower electronic states (20 atoms): 22 s on 8 vCPUs (AMD EPYC).", "optB88-vdW single point of a molecule in the DFT code, with a search for lower electronic states (20 atoms): 23 s on 8 vCPUs (AMD EPYC).", "RPBE single point of a molecule in the DFT code, with a search for lower electronic states (20 atoms): 14 s on 8 vCPUs (AMD EPYC).", "rev-vdW-DF2 single point, with a search for lower electronic states, 2 runs (64 to 84 atoms): 237 to 692 s each on 16 vCPUs (AMD EPYC, Intel Xeon).", "optB88-vdW single point, with a search for lower electronic states, 2 runs (64 to 84 atoms): 221 to 785 s each on 16 vCPUs (AMD EPYC, Intel Xeon).", "RPBE single point, with a search for lower electronic states, 2 runs (64 to 84 atoms): 198 to 565 s each on 16 vCPUs (AMD EPYC, Intel Xeon).", "rev-vdW-DF2 single points on 3 structures in the DFT code, with a search for lower electronic states (84 atoms): 904 s on 16 vCPUs (AMD EPYC).", "optB88-vdW single points on 3 structures in the DFT code, with a search for lower electronic states (84 atoms): 852 s on 16 vCPUs (AMD EPYC).", "RPBE single points on 3 structures in the DFT code, with a search for lower electronic states (84 atoms): 902 s on 16 vCPUs (AMD EPYC).", "r²SCAN+rVV10 force constants by finite differences in the DFT code, 14 runs (64 to 84 atoms): 341 to 4,463 s each on 16 vCPUs (AMD EPYC, Intel Xeon).", "r²SCAN+rVV10 force constants by finite differences in the DFT code (20 atoms): 574 s on 8 vCPUs (AMD EPYC)."]}